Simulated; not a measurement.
{"property": "binding energies and charge levels of a defect pair", "host": "β-Ga₂O₃", "formula": "Ga2O3", "space_group": "C2/m", "defect": "C on a site of O next to an interstitial Li", "symbol": "C_O–Li_i", "method": "The defects' values and the gaps are calculated by DFT, and not measured. The main ones are the hybrid HSE06's, with PBE0's and r²SCAN's beside them where those were obtained. The program is the DFT code, a plane-wave PAW code, at 420 eV, with one mean-value k-point in each supercell. In every functional the cell is held at r²SCAN's lattice, and the host's sites and the distances between them are r²SCAN's. At each charge r²SCAN relaxed many starts in the small cell (sites, bonds made or broken, spins and random moves), and the best of those in the main cell. HSE06 then relaxed the best few at the charges that might be stable, with further starts where a carrier might settle on one atom. PBE0, whose gap is wider, relaxed HSE06's lowest states again. Charged cells have Kumagai and Oba's correction (Phys. Rev. B 89, 195205), by our own code, with the static permittivity. Band edges are the perfect crystal's in the same functional, a hybrid's from a coarse mesh plus r²SCAN's change to a fine one, and they aren't shifted to the measured gap. As a check of the size, r²SCAN's lowest structures were relaxed again in the large cell. There is no spin–orbit coupling, dispersion term or vibrational energy. Each run's spin is collinear and fixed. Open shells with no net spin were tried only on dangling bonds in a covalent crystal, or where some moments had turned over by themselves. Holes on separate anions were mostly tried only with parallel spins, so their net spin is undecided.", "known_error": "Against 60 measured levels of pairs, most of them in Si and none a deep one in an oxide, this method's HSE06 missed by 0.09 eV on average and by at most 0.42, so close levels or spins may be in the wrong order, and 14 of the 60 came out metastable or at or beyond a band's edge. Against 18 measured binding energies HSE06 missed by 0.21 eV on average and by at most 0.74, nearly always binding too strongly. Other functionals' values weren't checked against measurements. Levels in wide-gap oxides and nitrides are probably less sure, since they move with the share of exact exchange. The large cell moved about 95% of r²SCAN's levels and bindings by 0.09 eV or less, though it tends to move a layered host's further. Searching 61 defects again, with three times the random moves, found a lower state in HSE06 for 5 of them, by 0.2 to 0.5 eV, and at 7 of 183 stable charges.", "definitions": "The two parts are nearest neighbours of their kinds of site, and an interstitial lies beside its partner or on an atom beside it. A binding energy is the separate parts' energy less the pair's, so it's positive where they attract. At a fixed charge the parts share it in the cheapest way that their counted states allow, which may leave a hole (h⁺) or an electron (e⁻) to the crystal. At a given Fermi level each has its own stable charge, and electrons come and go at that level. A neutral defect is the lowest of its neutral state and its charged ones with their carriers given to the crystal, at the band's edge or self-trapped. Each charge has the lowest sites, shape and spin that were found for it, so a level may join states on unlike sites. Levels are thermodynamic. Stable charges, structures and unlabelled values are HSE06's. A level at or just beyond an edge is of a localised state, and may lie inside the real gap, above all where HSE06's is too narrow. Another functional's values are for the same charges, from its own valence band, and may lie outside its own gap. They're left out where no such state was obtained in it, or its lowest isn't counted. A state isn't counted if a carrier has over 30% of its weight spread on the far half of the atoms, so shallow, hydrogen-like levels are missing, and such a donor or acceptor shows as charged across the gap. Nor is one in which the host breaks down at an extreme charge, by joining its anions with more holes than the parts bring or by further atoms leaving their sites, though most that have a milder charge's shape do count, as do most pairs with v_O at +2. Such states weren't searched in full. A state's energy is its cell's less the perfect cell's, with its electrons exchanged at the valence band's top and no reservoir for its atoms. Its nearest atoms are in Å from its middle. An atom's moment is the spin in its share of the cell, which can be a neighbour's dangling bond's. A small v is a vacancy.", "notes_with_values_in_HSE06_unless_they_name_another_method": ["Some of these results are doubtful; see the notes after them."], "band_gap_eV": {"HSE06": 4.18, "PBE0": 4.9, "r2SCAN": 3.03}, "binding_energies": {"at_fixed_charge": [{"reaction": "C_O(+4) + Li_i(+1) → C_O–Li_i(+5)", "doubt": "Undecided, since in HSE06 it would move by +0.7 eV with the rearranged states that aren't counted.", "binding_eV": {"HSE06": -1.59, "PBE0": -1.59, "r2SCAN": -1.51, "r2SCAN_in_the_large_cell": -1.51}}, {"reaction": "C_O(+3) + Li_i(+1) → C_O–Li_i(+4)", "binding_eV": {"HSE06": -0.9, "PBE0": -0.9, "r2SCAN": -0.87, "r2SCAN_in_the_large_cell": -0.86}}, {"reaction": "C_O(+2) + Li_i(+1) → C_O–Li_i(+3)", "binding_eV": {"HSE06": -0.49, "PBE0": -0.49, "r2SCAN": -0.49, "r2SCAN_in_the_large_cell": -0.48}}, {"reaction": "C_O(0) + Li_i(+1) → C_O–Li_i(+1)", "binding_eV": {"HSE06": 0.2, "PBE0": 0.2, "r2SCAN": 0.2, "r2SCAN_in_the_large_cell": 0.25}}, {"reaction": "C_O(-2) + Li_i(+1) → C_O–Li_i(-1)", "binding_eV": {"HSE06": 1.21, "PBE0": 1.2, "r2SCAN": 1.2, "r2SCAN_in_the_large_cell": 1.21}}], "by_fermi_level_in_HSE06": [{"fermi_level": "the host's own trapped hole's", "reaction": "C_O(+5) + Li_i(+1) + e⁻ → C_O–Li_i(+5)", "doubt": "Undecided, since in HSE06 it would move by +0.9 eV with the rearranged states that aren't counted.", "binding_eV": {"HSE06": -1.88}}, {"fermi_level": "mid-gap", "reaction": "C_O(+4) + Li_i(+1) + 4 e⁻ → C_O–Li_i(+1)", "binding_eV": {"HSE06": -0.62}}, {"fermi_level": "the conduction band's bottom", "reaction": "C_O(-2) + Li_i(+1) → C_O–Li_i(-1)", "binding_eV": {"HSE06": 1.21}}], "between_neutral_defects_in_HSE06": {"binding_eV": {"HSE06": 0.61}, "with_their_carriers_in_the_crystal": ["Li_i(+1)"]}}, "stable_charges_in_HSE06": [5, 4, 3, 1, -1], "charge_transition_levels": [{"transition": "(+5/+4)", "above_valence_band_eV": {"HSE06": 1.76, "PBE0": 2.15, "r2SCAN": 0.75, "r2SCAN_in_the_large_cell": 0.77}, "below_conduction_band_in_HSE06_eV": 2.42}, {"transition": "(+4/+3)", "above_valence_band_eV": {"HSE06": 1.78, "PBE0": 2.17, "r2SCAN": 0.85, "r2SCAN_in_the_large_cell": 0.84}, "below_conduction_band_in_HSE06_eV": 2.4}, {"transition": "(+3/+1)", "above_valence_band_eV": {"HSE06": 1.93, "PBE0": 2.31, "r2SCAN": 1.03, "r2SCAN_in_the_large_cell": 1.0}, "below_conduction_band_in_HSE06_eV": 2.26}, {"transition": "(+1/-1)", "above_valence_band_eV": {"HSE06": 3.32, "PBE0": 3.71, "r2SCAN": 2.42, "r2SCAN_in_the_large_cell": 2.45}, "below_conduction_band_in_HSE06_eV": 0.86}], "levels_of_metastable_charges_between": [{"transition": "(+3/+2)", "above_valence_band_eV": {"HSE06": 2.19, "r2SCAN": 1.19}, "below_conduction_band_in_HSE06_eV": 1.99}, {"transition": "(+2/+1)", "above_valence_band_eV": {"HSE06": 1.66, "r2SCAN": 0.87}, "below_conduction_band_in_HSE06_eV": 2.53}, {"transition": "(+1/0)", "above_valence_band_eV": {"HSE06": 3.78, "r2SCAN": 2.74}, "below_conduction_band_in_HSE06_eV": 0.4}, {"transition": "(0/-1)", "above_valence_band_eV": {"HSE06": 2.87, "r2SCAN": 2.11}, "below_conduction_band_in_HSE06_eV": 1.32}], "parts_alone": {"C_O": {"stable_charges_in_HSE06": [5, 4, 0, -1, -2], "charge_transition_levels": [{"transition": "(+5/+4)", "above_valence_band_eV": {"HSE06": 0.52, "PBE0": 0.91, "r2SCAN": -0.32, "r2SCAN_in_the_large_cell": -0.35}, "below_conduction_band_in_HSE06_eV": 3.66}, {"transition": "(+4/0)", "above_valence_band_eV": {"HSE06": 2.3, "PBE0": 2.68, "r2SCAN": 1.34, "r2SCAN_in_the_large_cell": 1.34}, "below_conduction_band_in_HSE06_eV": 1.89}, {"transition": "(0/-1)", "above_valence_band_eV": {"HSE06": 3.69, "PBE0": 4.07, "r2SCAN": 2.6, "r2SCAN_in_the_large_cell": 2.63}, "below_conduction_band_in_HSE06_eV": 0.49}, {"transition": "(-1/-2)", "above_valence_band_eV": {"HSE06": 3.96, "PBE0": 4.36, "r2SCAN": 3.24, "r2SCAN_in_the_large_cell": 3.24}, "below_conduction_band_in_HSE06_eV": 0.22}], "levels_of_metastable_charges_between": [{"transition": "(+4/+3)", "above_valence_band_eV": {"HSE06": 2.46, "PBE0": 2.84, "r2SCAN": 1.39, "r2SCAN_in_the_large_cell": 1.42}, "below_conduction_band_in_HSE06_eV": 1.73}, {"transition": "(+3/+2)", "above_valence_band_eV": {"HSE06": 2.19, "PBE0": 2.58, "r2SCAN": 1.23, "r2SCAN_in_the_large_cell": 1.21}, "below_conduction_band_in_HSE06_eV": 1.99}, {"transition": "(+2/+1)", "above_valence_band_eV": {"HSE06": 2.64, "PBE0": 3.03, "r2SCAN": 1.64, "r2SCAN_in_the_large_cell": 1.64}, "below_conduction_band_in_HSE06_eV": 1.54}, {"transition": "(+1/0)", "above_valence_band_eV": {"HSE06": 1.9, "PBE0": 2.29, "r2SCAN": 1.11, "r2SCAN_in_the_large_cell": 1.1}, "below_conduction_band_in_HSE06_eV": 2.28}]}, "Li_i": {"stable_charges_in_HSE06": [1], "charge_transition_levels": []}}, "states": [{"method": "HSE06", "charge": 5, "stable_for_fermi_levels_eV": [0.0, 1.76], "net_spin_μB": 0, "structure": "One C lies between the sites, with 2 O at 1.28 Å and 1 Ga at 2.04 Å. One Li lies between the sites, with 4 O at 1.77 to 2.17 Å and 3 Ga at 2.37 to 2.56 Å. A 3-fold site of O is empty, 1.55 Å from the C and 3.39 Å from the Li. Those two atoms are 2.90 Å apart. Of the host's other atoms, these have drawn apart: Ga–O from 1.94 to 2.97 Å, O–Ga from 1.94 to 2.69 Å, Ga–O from 1.94 to 2.76 Å and O–Ga from 1.94 to 3.06 Å.", "energy_eV": {"HSE06": 104.249}, "of_which_Kumagai_Oba_correction_eV": 3.6, "nearest_atoms": ["C 0.37 -0.95 -0.30", "Li 0.57 1.95 -0.22", "O 0.98 -2.07 -0.24", "O 1.04 0.13 -0.16", "O -1.02 2.01 0.55", "O 1.51 3.49 -0.70", "Ga -1.33 -0.99 -1.42", "O 0.03 1.89 -2.33", "Ga -1.38 -2.69 1.95", "Ga -1.41 0.71 1.96", "Ga -1.56 2.02 -1.28", "O 0.12 -0.99 -2.69", "Ga 1.96 2.23 -2.19", "O -1.50 -0.98 3.02", "Ga 1.99 3.61 1.11", "Ga 2.08 -1.00 -2.45"], "next_state_found": {"method": "HSE06", "higher_by_eV": {"HSE06": 0.08}, "net_spin_μB": 0, "structure": "One C lies between the sites, with 2 O at 1.27 to 1.28 Å and 1 Ga at 2.11 Å. One Li lies between the sites, with 3 O at 1.76 to 1.99 Å and 3 Ga at 2.35 to 2.52 Å. A 3-fold site of O is empty, 1.69 Å from the C and 1.84 Å from the Li. Those two atoms are 2.82 Å apart. Of the host's other atoms, these have drawn apart: O–Ga from 2.08 to 2.75 Å, O–Ga from 1.94 to 2.72 Å and Ga–O from 1.94 to 3.07 Å."}}, {"method": "HSE06", "charge": 4, "stable_for_fermi_levels_eV": [1.76, 1.78], "net_spin_μB": 1, "structure": "One Li lies between the sites, with 4 O at 1.78 to 2.16 Å and 2 Ga at 2.39 to 2.41 Å. One C lies between the sites, with 2 O at 1.36 to 1.40 Å and 1 Ga at 2.02 Å. A 3-fold site of O is empty, 4.42 Å from the Li and 1.61 Å from the C. Those two atoms are 3.05 Å apart. Of the host's other atoms, these have drawn apart: O–Ga from 1.94 to 2.54 Å and Ga–O from 1.94 to 3.00 Å. Its largest moments, in μB, are 0.61 on C and 0.11 on O.", "energy_eV": {"HSE06": 106.014}, "of_which_Kumagai_Oba_correction_eV": 2.395, "nearest_atoms": ["Li -0.35 -2.45 0.04", "C -0.17 0.59 0.33", "O -1.51 0.51 0.57", "O 0.36 -0.67 0.03", "O -1.93 -2.64 0.84", "O 0.55 -4.10 -0.39", "Ga 0.94 1.77 1.54", "O -0.93 -2.57 -2.03", "Ga 0.97 0.30 -1.80", "Ga 0.92 3.57 -1.74", "Ga -2.51 -2.69 -0.96", "Ga 1.05 -2.89 -1.86", "O 1.08 1.88 -2.90", "Ga 1.19 -1.12 1.78", "Ga 1.04 -4.23 1.41", "Ga -2.41 0.37 -1.14", "O -0.94 3.28 -2.14"], "next_state_found": {"method": "HSE06", "higher_by_eV": {"HSE06": 0.14}, "net_spin_μB": 1, "structure": "One C lies between the sites, with 2 O at 1.37 to 1.39 Å, 1 Ga at 2.05 Å and 1 Li at 2.44 Å. One Li lies between the sites, with 3 O at 1.78 to 2.06 Å, 3 Ga at 2.37 to 2.61 Å and 1 C at 2.44 Å. A 3-fold site of O is empty, 1.49 Å from the C and 1.64 Å from the Li. Those two atoms are 2.44 Å apart. Of the host's other atoms, these have drawn apart: O–Ga from 1.94 to 2.61 Å and Ga–O from 1.94 to 3.04 Å. Its largest moments, in μB, are 0.63 on C."}}, {"method": "HSE06", "charge": 3, "stable_for_fermi_levels_eV": [1.78, 1.93], "net_spin_μB": 0, "structure": "One O lies between the sites, with 1 C at 1.27 Å and 2 Ga at 2.00 to 2.46 Å. One Li lies between the sites, with 3 O at 1.74 to 1.82 Å and 4 Ga at 2.33 to 2.59 Å. One C lies 0.97 Å from a 3-fold site of O, with 1 O at 1.27 Å and 2 Ga at 2.00 to 2.06 Å. A 3-fold site of O is empty, 1.01 Å from the O, 3.49 Å from the Li and 2.18 Å from the C.", "energy_eV": {"HSE06": 107.797}, "of_which_Kumagai_Oba_correction_eV": 1.358, "nearest_atoms": ["O -0.35 0.95 -0.05", "Li 0.46 -2.66 -0.18", "C 0.85 1.27 -0.32", "O -1.13 -2.58 0.51", "O 1.49 -1.23 -0.64", "O 1.48 -4.10 -0.64", "Ga -1.52 0.48 -1.59", "Ga 1.89 1.95 1.25", "Ga 1.77 0.36 -1.92", "Ga -1.36 2.12 1.87", "Ga -1.41 -1.23 1.91", "Ga 1.93 -2.64 -1.99", "O -0.12 -2.62 -2.45", "Ga -1.63 -2.60 -1.33", "O -1.51 0.43 3.00", "Ga 2.00 -4.17 1.15", "Ga 2.02 -1.07 1.14", "O -0.96 3.51 0.59"], "next_state_found": {"method": "HSE06", "higher_by_eV": {"HSE06": 0.11}, "net_spin_μB": 0, "structure": "One O lies between the sites, with 1 C at 1.27 Å and 2 Ga at 2.00 to 2.41 Å. One Li lies between the sites, with 4 O at 1.75 to 2.24 Å and 4 Ga at 2.31 to 2.60 Å. One C lies 0.92 Å from a 3-fold site of O, with 1 O at 1.27 Å and 2 Ga at 1.99 to 2.07 Å. A 3-fold site of O is empty, 1.05 Å from the O, 4.71 Å from the Li and 2.22 Å from the C."}}, {"method": "HSE06", "charge": 2, "stable_for_fermi_levels_eV": null, "net_spin_μB": 1, "structure": "One Li lies between the sites, with 3 O at 1.73 to 1.86 Å and 4 Ga at 2.40 to 2.53 Å. One C lies 0.78 Å from a 3-fold site of O, with 1 O at 1.43 Å and 3 Ga at 1.97 to 2.26 Å. Those two atoms are 3.07 Å apart. Its largest moments, in μB, are 0.60 on C.", "energy_eV": {"HSE06": 109.992}, "of_which_Kumagai_Oba_correction_eV": 0.674}, {"method": "HSE06", "charge": 1, "stable_for_fermi_levels_eV": [1.93, 3.32], "net_spin_μB": 0, "structure": "One Li lies between the sites, with 3 O at 1.73 to 1.86 Å and 4 Ga at 2.41 to 2.54 Å. One C lies 0.65 Å from a 3-fold site of O, with 1 O at 1.56 Å and 3 Ga at 1.94 to 1.98 Å. Those two atoms are 3.06 Å apart.", "energy_eV": {"HSE06": 111.648}, "of_which_Kumagai_Oba_correction_eV": 0.196, "nearest_atoms": ["Li 1.17 0.00 0.98", "C -1.17 0.00 -0.98", "O -0.82 0.00 -2.50", "O 2.85 0.01 0.55", "O 0.20 -1.46 1.62", "O 0.20 1.46 1.62", "Ga -0.34 -1.57 -0.20", "Ga -0.35 1.57 -0.20", "Ga -3.13 0.00 -0.67", "Ga -0.19 0.01 2.97", "Ga 3.31 0.02 2.36", "O 1.81 0.01 3.50"], "next_state_found": {"method": "HSE06", "higher_by_eV": {"HSE06": 0.04}, "net_spin_μB": 0, "structure": "One Li lies between the sites, with 4 O at 1.75 to 2.14 Å and 2 Ga at 2.28 to 2.37 Å. One C lies 0.66 Å from a 3-fold site of O, with 1 O at 1.56 Å and 3 Ga at 1.90 to 1.97 Å. Those two atoms are 3.73 Å apart."}}, {"method": "HSE06", "charge": 0, "stable_for_fermi_levels_eV": null, "net_spin_μB": 1, "structure": "One C lies on a 4-fold site of O, with 4 Ga at 1.93 to 2.23 Å and 1 Li at 2.17 Å. One Li lies between the sites, with 3 O at 1.78 to 1.89 Å, 1 C at 2.17 Å and 2 Ga at 2.27 to 2.33 Å. Those two atoms are 2.17 Å apart. Its largest moments, in μB, are 0.67 on C.", "energy_eV": {"HSE06": 115.427}, "of_which_Kumagai_Oba_correction_eV": 0}, {"method": "HSE06", "charge": -1, "stable_for_fermi_levels_eV": [3.32, 4.18], "net_spin_μB": 0, "structure": "One C lies on a 4-fold site of O, with 4 Ga at 1.89 to 1.98 Å and 1 Li at 2.20 Å. One Li lies between the sites, with 3 O at 1.79 to 1.89 Å, 1 C at 2.20 Å and 2 Ga at 2.25 to 2.30 Å. Those two atoms are 2.20 Å apart.", "energy_eV": {"HSE06": 118.296}, "of_which_Kumagai_Oba_correction_eV": 0.112, "nearest_atoms": ["C 0.25 0.00 1.07", "Li -0.25 0.00 -1.07", "O 1.31 0.01 -1.95", "O -1.31 -1.55 -0.85", "O -1.30 1.55 -0.86", "Ga 1.80 0.01 -0.03", "Ga -1.68 0.00 0.67", "Ga 0.21 1.43 2.44", "Ga 0.20 -1.43 2.45", "Ga -1.79 1.56 -2.61", "Ga -1.79 -1.57 -2.61"], "next_state_found": {"method": "HSE06", "higher_by_eV": {"HSE06": 0.12}, "net_spin_μB": 0, "structure": "One Li lies between the sites, with 4 O at 1.78 to 2.05 Å and 2 Ga at 2.31 to 2.32 Å. One C lies on a 4-fold site of O, with 4 Ga at 1.88 to 1.95 Å. Those two atoms are 3.57 Å apart."}}], "search": {"charges_tried": [-3, -2, -1, 0, 1, 2, 3, 4, 5, 6, 7], "r2SCAN_relaxations_in_the_small_cell": 738, "r2SCAN_relaxations_in_the_main_cell": 75, "HSE06_relaxations": 41}, "host_crystal": {"lattice": "relaxed in r²SCAN", "primitive_cell_Å": ["0.0000 3.0389 0.0000", "-1.3883 0.0000 5.6397", "6.1273 -1.5195 0.0024"], "atoms_Å": ["Ga 0.7000 0.0000 1.6630", "Ga 4.0390 1.5195 3.9792", "Ga 3.9246 0.0000 1.0480", "Ga 0.8144 1.5195 4.5941", "O 1.1667 0.0000 3.4363", "O 3.5723 1.5195 2.2059", "O 2.0360 0.0000 0.3591", "O 2.7030 1.5195 5.2830", "O 5.0319 0.0000 4.2674", "O -0.2929 1.5195 1.3748"], "static_permittivity_in_r2SCAN_xx_yy_zz": [10.2, 10.4, 12.2], "supercells": {"small": {"atoms": 80, "nearest_image_Å": 9.5}, "main": {"atoms": 170, "nearest_image_Å": 12.6, "matrix": [[-2, -2, -1], [-4, 1, 0], [1, -1, -2]], "k_point": [0.23, -0.188, -0.083]}, "large": {"atoms": 340, "nearest_image_Å": 16.3}}}, "notes_on_the_results": {"notes_with_values_in_HSE06_unless_they_name_another_method": ["C_O–Li_i(+5) has a charge correction of 3.6 eV, so its energy is less sure.", "C_O–Li_i(+5) fits a point charge poorly, so its correction may be off by 0.2 eV, by a rough estimate.", "C_O–Li_i(+3) has more of the host's atoms off their sites than at -1, so its further carriers may be held by the rearranged host as much as by the defect.", "C_O–Li_i(+3) has a state in which atoms of the host have joined or left their sites, which isn't counted, whether the host or a guest holds the further holes. It would lie under the less positive charges for a Fermi level below 2.03 eV. The state that is given lies 0.21 eV above it.", "C_O–Li_i(+4) has a state in which atoms of the host have joined or left their sites, which isn't counted, whether the host or a guest holds the further holes. It would lie under the less positive charges for a Fermi level below 1.96 eV. The state that is given lies 0.25 eV above it.", "C_O–Li_i(+5) has a state in which atoms of the host have joined or left their sites, which isn't counted, whether the host or a guest holds the further holes. It would lie under the less positive charges for a Fermi level below 2.02 eV. The state that is given lies 0.68 eV above it.", "C_O–Li_i(+6) has a state in which atoms of the host have joined or left their sites, which isn't counted, whether the host or a guest holds the further holes. It would lie under the less positive charges for a Fermi level below 1.43 eV.", "C_O–Li_i(+7) has a state in which atoms of the host have joined or left their sites, which isn't counted, whether the host or a guest holds the further holes. It would lie under the less positive charges for a Fermi level below 1.86 eV.", "C_O(+5) has a charge correction of 3.4 eV, so its energy is less sure.", "C_O(+5) fits a point charge poorly, so its correction may be off by 0.2 eV, by a rough estimate.", "C_O(+2) has more of the host's atoms off their sites than at -2, so its further carriers may be held by the rearranged host as much as by the defect.", "C_O(+6) has a state in which atoms of the host have joined or left their sites, which isn't counted, whether the host or a guest holds the further holes. It would lie under the less positive charges for a Fermi level below 1.61 eV.", "In HSE06 the host traps a hole by itself, 0.24 eV from the band's edge, so a further one that a defect holds no more than 0.05 eV deeper isn't counted."]}, "run_times": ["search of many r²SCAN relaxations, four at a time, in the small cell, 15 runs (80 to 81 atoms): 714 to 2,487 s each on 16 vCPUs (AMD EPYC, Intel Xeon).", "r²SCAN relaxation, in the main cell, 76 runs: 52 to 404 s each on 8 vCPUs (AMD EPYC, Intel Xeon).", "HSE06 band edges, in the primitive cell (10 atoms): 16 s on 32 vCPUs (AMD EPYC).", "r²SCAN band edges, in the primitive cell, 2 runs (10 atoms): 4 to 44 s each on 32 vCPUs (AMD EPYC).", "HSE06 relaxation, in the main cell, 42 runs: 7 to 28 s each on one H100.", "r²SCAN relaxation, in the large cell: 58 s on 32 vCPUs (AMD EPYC).", "r²SCAN relaxation, in the large cell, 5 runs: 7 to 12 s each on one H100.", "PBE0 relaxation, in the main cell, 6 runs: 6 to 9 s each on one H100.", "PBE0 band edges, in the primitive cell (10 atoms): 13 s on 32 vCPUs (AMD EPYC)."]}